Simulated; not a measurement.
{"formula": "C4H12N12Na2O6", "space_group": "C2/m", "property": "Seebeck coefficient against doping and temperature", "of": {"carriers": "electrons"}, "method": {"name": "Boltzmann equation at a constant relaxation time, on HSE06's bands with spin–orbit coupling, as our own script fitted them to its levels and r²SCAN's", "program": "The DFT code and BoltzTraP2 26.3.1", "known_error": "In our only tests with gaps over 1 eV in r²SCAN, on three oxides and TiCoSb, whose gaps reach 2.2 eV, it fell short of all 14 measured coefficients, typically by a third."}, "notes": ["BoltzTraP2 interpolated the bands from 66 k-points that symmetry leaves distinct, and misses further points near the edges by about 2 meV.", "Each mass is that of one parabolic band with as many electrons and the same conductivity or Seebeck coefficient.", "The values without an axis are for grains of all orientations side by side. In so low a symmetry the axes are the conductivity's principal ones, which are found anew at each doping and temperature.", "While one sign of carrier conducts, the coefficient depends on how the relaxation time changes with energy, and not on its length. The second set of values has scattering in proportion to the density of states, which in doped crystals missed measurements by more, nearly always falling short, and sometimes had the wrong sign.", "The highest power factor is sought among the dopings of 10¹⁷ to 10²¹ per cm³ that give the coefficient the carriers' own sign, and leave the Fermi level within 0.5 eV of the gap.", "Doping only moves the Fermi level in the static crystal's bands, which is crude at 10²¹ per cm³. Phonon drag and polarons are left out, and whether the crystal can be so doped or so heated isn't calculated.", "The remaining notes are on the crystal's structure and ground state.", "The gap in r²SCAN+rVV10 is typically 20 to 30% too narrow, by our tests."], "caution": "Some of these results are doubtful; see the notes after them.", "values": {"net_doping_per_cm3": [1e+18, 1e+19, 1e+20, 1e+21], "seebeck_coefficient_microvolt_per_K": {"300 K": [-759, -561, -361, -149], "600 K": [-755, -557, -357, -144], "900 K": [-757, -559, -359, -148]}, "seebeck_coefficient_with_scattering_by_density_of_states_microvolt_per_K": {"300 K": [-773, -575, -376, -167], "600 K": [-770, -572, -372, -162], "900 K": [-786, -590, -391, -187]}, "seebeck_coefficient_by_axis_microvolt_per_K": {"best conducting": {"300 K": [-766, -568, -368, -155], "600 K": [-758, -560, -360, -148], "900 K": [-761, -563, -363, -153]}, "second": {"300 K": [-755, -557, -357, -145], "600 K": [-753, -554, -355, -142], "900 K": [-754, -556, -356, -144]}, "third": {"300 K": [-744, -546, -346, -134], "600 K": [-748, -549, -349, -137], "900 K": [-748, -550, -350, -138]}}, "conductivity_over_relaxation_time_1e18_per_ohm_m_s": {"300 K": [0.00031, 0.0031, 0.031, 0.27], "600 K": [0.00017, 0.0017, 0.017, 0.15], "900 K": [0.00012, 0.0012, 0.012, 0.1]}, "conductivity_over_relaxation_time_by_axis_1e18_per_ohm_m_s": {"best conducting": {"300 K": [0.00051, 0.0051, 0.05, 0.45], "600 K": [0.00029, 0.0029, 0.028, 0.25], "900 K": [0.0002, 0.002, 0.02, 0.17]}, "second": {"300 K": [0.00028, 0.0028, 0.028, 0.24], "600 K": [0.00015, 0.0015, 0.015, 0.13], "900 K": [0.0001, 0.001, 0.01, 0.086]}, "third": {"300 K": [0.00016, 0.0016, 0.015, 0.13], "600 K": [7.9e-05, 0.00078, 0.0077, 0.065], "900 K": [5.2e-05, 0.00052, 0.0051, 0.043]}}, "fermi_level_above_the_conduction_band_bottom_eV": {"300 K": [-0.21, -0.15, -0.09, -0.02], "600 K": [-0.43, -0.31, -0.19, -0.06], "900 K": [-0.65, -0.48, -0.3, -0.1]}, "conductivity_mass_in_electron_masses": {"300 K": [90, 90, 91, 100], "600 K": [160, 160, 170, 190], "900 K": [240, 240, 240, 280]}, "seebeck_mass_in_electron_masses": {"300 K": [7.8, 7.8, 7.7, 6.0], "600 K": [3.8, 3.8, 3.7, 2.9], "900 K": [2.6, 2.6, 2.5, 2.0]}, "highest_power_factor_over_relaxation_time_1e10_W_per_m_K2_s": {"300 K": 0.69, "600 K": 0.36, "900 K": 0.25}, "doping_at_that_power_factor_per_cm3": {"300 K": 6e+20, "600 K": 5e+20, "900 K": 5e+20}, "seebeck_coefficient_at_that_power_factor_microvolt_per_K": {"300 K": -206, "600 K": -205, "900 K": -208}, "gap_of_these_bands_eV": 3.34}, "structure": {"cell": {"a": 6.698, "b": 14.141, "c": 7.087, "beta": 86.78}, "sites": [["Na", "4g", 0, 0.2484, 0], ["C", "4h", 0, 0.0907, 0.5], ["C", "4h", 0, 0.1929, 0.5], ["O", "4i", 0.3551, 0, 0.2473], ["O", "8j", 0.2537, 0.1326, 0.9742], ["N", "8j", 0.0239, 0.334, 0.589], ["N", "8j", 0.0412, 0.246, 0.6495], ["N", "8j", 0.0918, 0.046, 0.6383], ["H", "8j", 0.0843, 0.4436, 0.697], ["H", "8j", 0.2166, 0.1062, 0.8538], ["H", "8j", 0.2158, 0.4212, 0.9471]], "relaxed_in": "r²SCAN+rVV10", "starting_structure": "a calculated one from the Materials Cloud three-dimensional crystals database, as copied in the data set Massive Atomic Diversity"}, "ground_state": {"method": "r²SCAN+rVV10", "program": "dft", "energy_above_hull_meV_per_atom": 233, "magnetic_order": "none"}, "notes_on_the_results": {"notes": ["The electrons are so heavy that they may hop rather than move in bands, which the calculation assumes.", "The bands are r²SCAN's, corrected by a fit to HSE06's own levels at 48 k-points. Near the edges the fit misses a point that is left out of it by about 12 meV, on average.", "The bands have a gap of 3.34 eV, against a gap of 2.07 eV in r²SCAN with spin–orbit coupling.", "Within 0.3 eV of their bottom, the conduction bands have minima at the zone-boundary point k = (0, 1, 0.5) (one valley). Here k is in the reciprocal axes of the conventional cell. Near the valence band's top the fit misses one of HSE06's own levels by 33 meV. Valleys with a barrier of under 15 meV between them count as one."]}, "run_times": {"this_property": ["r²SCAN single point (36 atoms, 36 k-points): 12 s on 4 vCPUs (AMD EPYC).", "r²SCAN single point (36 atoms, 135 k-points): 11 s on 16 vCPUs (AMD EPYC).", "r²SCAN single point with band energies, 2 runs (36 atoms, 36 k-points): 9 s (bands at 37 k-points) and 12 s (bands at 68 k-points) on 16 vCPUs (AMD EPYC).", "r²SCAN+SOC single point with band energies, 4 runs (36 atoms, 36 k-points): from 15 s (bands at 6 k-points) to 40 s (bands at 46 k-points) on 16 vCPUs (Intel Xeon), summing to 1.8 min.", "Gaussian-process model of a hybrid's correction to the bands, 4 runs: 1 to 2 s each on 4 vCPUs (AMD EPYC), summing to 5 s.", "HSE06+SOC single point with band energies, 3 runs (36 atoms, 12 k-points, light settings): from 2.4 min to 2.9 min (both of those: bands at 12 k-points) on 16 vCPUs (Intel Xeon), summing to 8.2 min.", "BoltzTraP2, band interpolation and Boltzmann transport (36 atoms, 8 bands, 66 irreducible k-points): 5 s on 4 vCPUs (AMD EPYC).", "BoltzTraP2, band interpolation and search for valleys (36 atoms, 8 bands, 66 irreducible k-points): 2 s on 4 vCPUs (AMD EPYC).", "Together these used 2.8 vCPU-hours."]}}